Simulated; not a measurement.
{"formula": "SrGeO3", "space_group": "P-1", "property": "point defect", "of": {"defect": "Li on Sr's site", "site": ["Sr", "2i", 0.4237, 0.8425, 0.9858]}, "method": {"name": "HSE06 supercell at one k-point, with the atoms held where r²SCAN left them after a search in PBEsol, and corrected for its size", "program": "VASP 6.6.1, with our DFT code for the band gap and the permittivities, and pydefect 0.10.1 for the correction", "known_error": "Only two deep acceptors' levels were checked, which were 0.06 and 0.13 eV deeper than measured; it binds localised holes less deeply than our study in r²SCAN, by up to 2 eV in the widest gaps."}, "notes": ["Only the nearest neighbours are listed, so longer bonds may be left out.", "The remaining notes are on the crystal's structure and ground state.", "The gap in r²SCAN is typically 20 to 30% too narrow, by our tests."], "caution": "Some of these results are doubtful; see the notes after them.", "structure": {"cell": {"a": 8.664, "b": 9.956, "c": 11.178, "alpha": 73.93, "beta": 89.95, "gamma": 77.87}, "sites": [["Sr", "2i", 0.0681, 0.1484, 0.1562], ["Sr", "2i", 0.1011, 0.1488, 0.5155], ["Sr", "2i", 0.2483, 0.4979, 0.0105], ["Sr", "2i", 0.2486, 0.5023, 0.5087], ["Sr", "2i", 0.4153, 0.8501, 0.3371], ["Sr", "2i", 0.4237, 0.8425, 0.9858], ["Ge", "2i", 0.0032, 0.4952, 0.7507], ["Ge", "2i", 0.1056, 0.7909, 0.2165], ["Ge", "2i", 0.2406, 0.2034, 0.861], ["Ge", "2i", 0.2546, 0.7949, 0.7108], ["Ge", "2i", 0.4, 0.2037, 0.359], ["Ge", "2i", 0.4972, 0.5068, 0.7487], ["O", "2i", 0.0037, 0.5866, 0.86], ["O", "2i", 0.0426, 0.4141, 0.4035], ["O", "2i", 0.0774, 0.8963, 0.635], ["O", "2i", 0.0903, 0.1094, 0.8434], ["O", "2i", 0.1234, 0.6265, 0.178], ["O", "2i", 0.1308, 0.7631, 0.3757], ["O", "2i", 0.1849, 0.3684, 0.7403], ["O", "2i", 0.2308, 0.8965, 0.1409], ["O", "2i", 0.2436, 0.76, 0.8708], ["O", "2i", 0.2507, 0.2393, 0.0035], ["O", "2i", 0.2732, 0.1024, 0.3294], ["O", "2i", 0.3148, 0.6288, 0.6745], ["O", "2i", 0.3675, 0.2398, 0.5009], ["O", "2i", 0.3836, 0.3672, 0.2382], ["O", "2i", 0.4015, 0.8937, 0.6467], ["O", "2i", 0.42, 0.0971, 0.8444], ["O", "2i", 0.4539, 0.5865, 0.3588], ["O", "2i", 0.4949, 0.4154, 0.903]], "relaxed_in": "r²SCAN", "starting_structure": "a measured one from the Crystallography Open Database"}, "values": {"host_band_gap_eV": 5.25, "stable_charges": [0, -1], "further_charges_may_be_stable": true, "transition_levels": [{"charges": "0/-1", "above_valence_band_eV": 0.83, "below_conduction_band_eV": 4.42}]}, "ground_state": {"method": "r²SCAN", "program": "our DFT code", "energy_above_hull_meV_per_atom": 0, "magnetic_order": "none"}, "notes_on_the_results": {"notes": ["Charges from +1 to −1 were calculated, in a supercell of 120 atoms whose images lie 11.7 Å apart. There, at one mean-value k-point, away from Γ, VASP relaxed eleven defect structures with PBEsol, and then, with r²SCAN, the best at each charge that the defect held. A relaxation stops, often at its first step in the second functional, once it is predicted to gain under 4 meV more in the first or 8 meV in the second, and that gain is counted. One that runs out of steps may have up to 50 meV left. The size correction (after Kumagai and Oba) uses a static permittivity of 8.2 to 10.4 by axis. Of three sites it is on the one that is lowest at a charge of −1, by 0.24 and 0.66 eV in PBEsol. Its other charges were started only there, and on another site its levels may differ. Of the six sites that Sr has, only three were calculated.", "VASP then ran HSE06 on two of the defect's structures and on the perfect cell, with the atoms held. Those are the states that were stable in r²SCAN or might become so, and the hybrid hasn't tested any other charge. The valence-band top is the perfect cell's highest level, moved by r²SCAN's step from its k-point to the true top, and the gap of 5.2 eV is HSE06's by our DFT code.", "As the Fermi level rises through the gap, the defect's charge goes from 0 to −1. (0/−1) lies 0.83 eV above the valence-band top and 4.42 eV below the conduction-band bottom. No positive state was found to be stable in the gap (but no starting structure put a second hole into the first one's distortion).", "Counting from the valence-band top, the study from r²SCAN's energies, in the same gap, has (0/−1) at 1.58 eV. That study's energy at a charge of 0 isn't plain r²SCAN's, whose self-interaction tends to spread a carrier. The trapped hole's energy is taken from its orbital, as calculated in the same structure without that carrier.", "At a charge of −1, it has 4 O at 2.03 to 2.70 Å, where Sr had 6 O at 2.43 to 2.76 Å (of which 2 O are now 3.24 to 3.56 Å away), and lies 0.7 Å off the site. At a charge of 0, with one unpaired electron and 81% of the atoms' spin on one O, it has 4 O at 2.00 to 2.76 Å, where Sr had 6 O at 2.43 to 2.76 Å (of which 2 O are now 3.34 to 3.52 Å away), and lies 0.8 Å off the site.", "With self-interaction taken out, the study in r²SCAN traps a hole 1.58 eV from the valence-band top, at a charge of 0. Methods can differ by half an eV or more on such a carrier, even on one structure.", "HSE06 often makes so wide a gap too narrow, by a few tenths of an eV or, in the widest, by over 2 eV, so levels may lie further from one edge or both than is given, and one just inside the true gap may be missed."]}, "run_times": {"this_property": ["Our DFT code, r²SCAN single point (60 atoms, 12 k-points): 23 s on 4 vCPUs (Intel Xeon 6975P-C).", "Our DFT code, HSE06 single point with band energies (60 atoms, 8 k-points, bands at 1 k-point): 7.6 min on 32 vCPUs (Intel Xeon).", "Our DFT code, r²SCAN single point with band energies (60 atoms, 24 k-points, bands at 4 k-points): 90 s on 4 vCPUs (Intel Xeon 6975P-C).", "Our DFT code, r²SCAN DFPT Γ-point phonons, permittivity and Born charges with their ground state (60 atoms, 12 k-points, further k-points of its own for the field's response): 6.8 min on 16 vCPUs (AMD EPYC).", "pydefect, finite-size charge corrections, 21 runs: 2 to 4 s each on 4 vCPUs, summing to 52 s.", "Its runs, timed or not, include those on the perfect crystal, and the semilocal search for the defect's structures."]}}